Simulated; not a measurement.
{"formula": "YCuSnTeSe2", "space_group": "Cmcm", "property": "band gap", "method": {"name": "HSE06, without phonons or spin–orbit coupling, but for the values that name the coupling", "program": "dft", "known_error": "In our tests on 80 compounds of Cu or Ag, HSE06 missed the measured gap by 0.35 eV on average, and was usually too narrow."}, "notes": ["HSE06's band edges were sought on its k-mesh, at points where the ground state's bands lie at or near their edges, and where its own levels pointed to a narrower gap. So a place that symmetry doesn't fix is usually taken from those bands, and is only rough.", "The change that spin–orbit coupling makes to the gap is from HSE06 made self-consistent with it.", "Coordinates of k are in the reciprocal axes of the conventional cell."], "values": {"band_gap_eV": 0.9, "gap_type": "indirect", "valence_top_at": "zone-boundary point k = (0, 1, 0)", "conduction_bottom_at": "near k = (0.37, 1, 0)", "least_direct_gap_eV": 1.49, "least_direct_gap_at": "zone-boundary point k = (0, 1, 0)", "band_gap_with_spin_orbit_eV": 0.81, "least_direct_gap_with_spin_orbit_eV": 1.41}, "structure": {"cell": {"a": 4.068, "b": 13.52, "c": 11.079}, "sites": [["Y", "4a", 0, 0, 0], ["Cu", "4c", 0, 0.4684, 0.25], ["Sn", "4c", 0, 0.7841, 0.25], ["Te", "4c", 0, 0.0943, 0.25], ["Se", "8f", 0, 0.3626, 0.0706]], "relaxed_in": "r²SCAN+rVV10", "starting_structure": "a calculated one from the Open Quantum Materials Database"}, "ground_state": {"method": "r²SCAN+rVV10", "program": "dft", "energy_above_hull_meV_per_atom": 88, "band_gap_eV": 0.54, "band_gap_with_spin_orbit_eV": 0.48, "magnetic_order": "none"}, "run_times": {"this_property": ["HSE06 single point with band energies, 2 runs (12 atoms): 11 s (12 k-points, bands at 1 k-point) and 56 s (81 k-points, bands at 8 k-points) on 16 vCPUs (AMD EPYC).", "HSE06 single point (12 atoms, 81 k-points): 22 s on 16 vCPUs (AMD EPYC).", "HSE06+SOC single point with band energies (12 atoms, 12 k-points, bands at 1 k-point): 41 s on 32 vCPUs (AMD EPYC).", "Together these used 46 vCPU-minutes."]}}